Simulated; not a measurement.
{"formula": "C11H11Cl4N3OPd", "space_group": "P-1", "property": "effective masses", "method": {"name": "r²SCAN+rVV10 without spin–orbit coupling or phonons, as the bare bands' conductivity masses, averaged over each edge's carriers at 300 K", "program": "The DFT code and BoltzTraP2 26.3.1"}, "notes": ["A carrier's mass is the harmonic mean over directions.", "The distance to the next band is the least at one k-point, among the states within 0.1 eV of the edge.", "A density-of-states mass gives the effective density of states at 300 K, and can lie under the conductivity mass where a band isn't parabolic.", "Values are capped at 50 mₑ. A heavier mass is only rough, and the interpolation's noise can make it far too light.", "Coordinates of k are in the reciprocal axes of the conventional cell."], "caution": "Some of these results are doubtful; see the notes after them.", "values": {"electron_mass_mₑ": 5.1, "electron_masses_by_direction_mₑ": {"at 11° from [011]": 3.1, "at 22° from [110]": 4.7, "at 21° from [1−11]": 18}, "electron_density_of_states_mass_mₑ": 5.9, "effective_density_of_conduction_states_at_300_K_per_cm3": 3.6e+20, "conduction_bottom_at": "near k = (0.33, 0.2, −0.67)", "distance_to_the_next_conduction_band_eV": 0.17, "hole_mass_mₑ": 21, "hole_masses_by_direction_mₑ": {"at 3° from b": 8.1, "at 26° from the normal to the bc plane": "over 50", "at 19° from the normal to the ab plane": "over 50"}, "hole_density_of_states_mass_mₑ": 16, "effective_density_of_valence_states_at_300_K_per_cm3": 1.6e+21, "valence_top_at": "zone-boundary point k = (0.5, −0.5, 0.5)", "distance_to_the_next_valence_band_eV": 0.0}, "structure": {"cell": {"a": 6.827, "b": 8.078, "c": 13.589, "alpha": 103.35, "beta": 93.06, "gamma": 105.91}, "sites": [["Pd", "2i", 0.0329, 0.3119, 0.2658], ["C", "2i", 0.1668, 0.3215, 0.9514], ["C", "2i", 0.224, 0.9734, 0.4881], ["C", "2i", 0.2343, 0.4886, 0.017], ["C", "2i", 0.3008, 0.7996, 0.5932], ["C", "2i", 0.3198, 0.1268, 0.5615], ["C", "2i", 0.3256, 0.2046, 0.0659], ["C", "2i", 0.3476, 0.514, 0.1106], ["C", "2i", 0.4001, 0.9488, 0.6696], ["C", "2i", 0.409, 0.1165, 0.6547], ["C", "2i", 0.393, 0.3697, 0.1356], ["C", "2i", 0.4223, 0.7027, 0.1747], ["O", "2i", 0.4195, 0.8248, 0.1367], ["N", "2i", 0.2152, 0.1862, 0.9779], ["N", "2i", 0.2154, 0.8144, 0.5056], ["N", "2i", 0.5024, 0.2753, 0.726], ["H", "2i", 0.0789, 0.2907, 0.8773], ["H", "2i", 0.1453, 0.7023, 0.448], ["H", "2i", 0.1727, 0.0617, 0.9267], ["H", "2i", 0.1546, 0.972, 0.414], ["H", "2i", 0.2036, 0.6002, -0.0052], ["H", "2i", 0.2915, 0.666, 0.5981], ["H", "2i", 0.3259, 0.254, 0.5463], ["H", "2i", 0.3576, 0.0866, 0.0783], ["H", "2i", 0.4691, 0.9352, 0.7393], ["H", "2i", 0.4749, 0.6142, 0.301], ["H", "2i", 0.4878, 0.3817, 0.2048], ["Cl", "2i", 0.041, 0.4171, 0.7081], ["Cl", "2i", 0.0833, 0.0349, 0.2439], ["Cl", "2i", 0.2005, 0.7971, 0.88], ["Cl", "2i", 0.2893, 0.4277, 0.4035]], "relaxed_in": "r²SCAN+rVV10", "starting_structure": "a measured one from the Crystallography Open Database"}, "ground_state": {"method": "r²SCAN+rVV10", "program": "dft", "energy_above_hull_meV_per_atom": 201, "magnetic_order": "none"}, "notes_on_the_results": {"notes": ["Holes, whose edge lies at the zone-boundary point k = (0.5, −0.5, 0.5): 8.06 mₑ at 3° from b, 65 at 26° from the normal to the bc plane and 180 at 19° from the normal to the ab plane, with a harmonic mean of 20.7. Their density-of-states mass, with all bands and valleys, is 16.1 mₑ. At the edge's own wavevector, the next band lies 0.02 eV lower. Among the states within 0.1 eV of the edge, that vertical distance falls to zero.", "HSE06 puts the conduction bottom at zone-boundary point k = (0.5, 0, −0.5), so the electrons' masses may differ from these.", "The remaining notes are on the crystal's structure and ground state.", "In our tests on crystals of molecules, so narrow a gap in r²SCAN+rVV10 was typically 25 to 40% narrower than HSE06's."], "on_the_method": {"known_error": "We have no test on crystals of molecules or on bands as narrow as its electrons' and holes', whose masses depend strongly on the functional, and whose real carriers often hop as small polarons."}}, "run_times": {"this_property": ["r²SCAN+rVV10 single point with band energies, 6 runs (62 atoms, 18 k-points): from 11 s (bands at 2 k-points) to 4.1 min (bands at 320 k-points) on 16 vCPUs, summing to 7.7 min.", "BoltzTraP2, band interpolation and Boltzmann transport (62 atoms, 11 bands, 316 irreducible k-points): 5 s on 4 vCPUs (Intel Xeon).", "Together these used 2.0 vCPU-hours."]}}